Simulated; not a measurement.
{"formula": "TaW6Mo5", "space_group": "Immm", "property": "relaxed structure and formation energy", "method": {"name": "r²SCAN", "program": "dft", "known_error": "On alloys and other crystals with few anions or none in our tests, it missed measured formation enthalpies by 0.05 eV per atom and volumes by 1.5% on average. Its competing phases and elements may have used any of our builds. Put on one zero, their energies agreed within 0.13 meV per atom in nine of ten, but about one magnetic run in fifty ended in another state."}, "notes": ["A learned potential took the relaxation's first steps, and DFT finished it. No distortion of lower symmetry was looked for, except any that an order of spins or orbitals brings, so the crystal may be unstable against one.", "The values with spin–orbit coupling rest on a further run, with no atom moved. All the others leave it out.", "The hull is built from a list of measured and predicted phases of these elements, in the same method. Most of those were relaxed by a learned potential and then loosely by DFT, which in a few left the potential's cell as it was.", "In our tests the cohesive energies of 22 transition metals missed by 0.4 eV per atom on average, and a compound carries its elements' errors in proportion.", "The states at the Fermi level are averaged over about 0.1 eV.", "A label such as W1 counts that element's sites, in the structure's order.", "The formation energy is relative to bcc Ta, bcc W and bcc Mo.", "Our list of phases has no other structure of this formula, so none was compared."], "values": {"formation_energy_eV_per_atom": -0.035, "energy_above_hull_meV_per_atom": 21, "cohesive_energy_eV_per_atom": 7.03, "band_gap_eV": 0.0, "states_at_fermi_level_per_eV_per_atom": 0.41, "unenhanced_sommerfeld_coefficient_mJ_per_K2_per_mol_of_atoms": 0.96, "density_g_per_cm3": 15.32, "volume_Å3_per_atom": 15.93, "magnetic_order": "none", "formation_energy_with_spin_orbit_eV_per_atom": -0.03, "band_gap_with_spin_orbit_eV": 0.0, "states_at_fermi_level_with_spin_orbit_per_eV_per_atom": 0.4, "dimensions_of_bonding": 3, "is_polar": false, "nearest_neighbours_Å": {"W–Mo": 2.72, "Ta–W": 2.76}, "neighbours": {"Ta": "8 W at 2.76 Å and 6 Mo at 3.17 Å", "W1": "6 Mo (2 at 2.73, 2 at 2.74 and 2 at 2.76 Å), 2 Ta at 2.76 Å and 6 W (1 at 3.13, 4 at 3.18 and 1 at 3.21 Å)", "W2": "7 Mo at 2.72 to 2.75 Å, 1 Ta at 2.76 Å and 6 W (3 at 3.15, 2 at 3.18 and 1 at 3.19 Å)", "Mo1": "8 W (4 at 2.73 and 4 at 2.75 Å), 2 Ta at 3.17 Å and 4 Mo at 3.17 Å", "Mo2": "8 W (2 at 2.73 and 6 at 2.74 Å) and 6 Mo at 3.17 Å", "Mo3": "8 W (2 at 2.72, 4 at 2.75 and 2 at 2.76 Å), 4 Mo at 3.17 Å and 2 Ta at 3.17 Å"}, "lowest_mixture_of_other_formulas": [{"formula": "TaW5Mo6", "space_group": "Immm", "share_of_atoms": 0.75, "formation_energy_eV_per_atom": -0.059, "structure_is_from": "Alexandria"}, {"formula": "W", "share_of_atoms": 0.156}, {"formula": "Ta2W3Mo4", "space_group": "P-3m1", "share_of_atoms": 0.094, "formation_energy_eV_per_atom": -0.131, "structure_is_from": "Alexandria"}], "energy_above_that_mixture_meV_per_atom": 21}, "structure": {"cell": {"a": 4.486, "b": 6.336, "c": 13.452}, "sites": [["Ta", "2a", 0, 0, 0], ["W", "4h", 0, 0.247, 0.5], ["W", "8l", 0, 0.2514, 0.168], ["Mo", "2d", 0.5, 0, 0.5], ["Mo", "4i", 0, 0, 0.3332], ["Mo", "4j", 0.5, 0, 0.167]], "relaxed_in": "r²SCAN", "before_relaxation": {"source": "a calculated one from the Alexandria database", "space_group": "Immm", "cell": {"a": 4.505, "b": 6.375, "c": 13.501}, "sites": [["Ta", "2a", 0, 0, 0], ["W", "4h", 0, 0.2471, 0.5], ["W", "8l", 0, 0.2513, 0.1678], ["Mo", "2d", 0.5, 0, 0.5], ["Mo", "4i", 0, 0, 0.3332], ["Mo", "4j", 0.5, 0, 0.1673]]}}, "notes_on_the_results": {"notes": ["The relaxed crystal is itself among the listed phases, one from Alexandria.", "No lower state came from starting with parallel spins."]}, "run_times": {"relaxation_and_ground_state": ["The learned potential PET-MAD, first guess at the structure, which DFT may not use (12 atoms): 14 s on 4 vCPUs (AMD EPYC).", "r²SCAN single point, 4 runs (12 atoms): from 13 s (200 k-points, light settings) to 22 s (200 k-points, spin-polarised, light settings) on 4 vCPUs (AMD EPYC), summing to 69 s.", "r²SCAN single point (12 atoms, 480 k-points): 10 s on 16 vCPUs (AMD EPYC).", "r²SCAN relaxation, 2 runs (12 atoms, 5 steps): 11 s (192 k-points) and 17 s (480 k-points) on 16 vCPUs (AMD EPYC).", "r²SCAN single point with band energies (12 atoms, 240 k-points, bands at 220 k-points): 14 s on 16 vCPUs (AMD EPYC).", "r²SCAN single point with density of states (12 atoms, 135 k-points, 1,080-point k-mesh for the density of states): 12 s on 16 vCPUs (AMD EPYC).", "r²SCAN+SOC single point with density of states (12 atoms, 135 k-points, 1,080-point k-mesh for the density of states): 35 s on 16 vCPUs (AMD EPYC).", "Together these used 32 vCPU-minutes."]}}